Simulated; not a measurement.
{"formula": "Nb6Mn5Fe", "space_group": "Immm", "property": "electric field gradients and quadrupole couplings", "method": {"name": "r²SCAN", "program": "dft", "known_error": "In our tests on 74 crystals, none a known magnet or with a U, 83 quadrupole couplings lay typically 10% from the measured ones, but small ones can be far off, and in four salts with nearly degenerate d orbitals Fe's Mössbauer splittings were mostly 1.6 to 3 times too large."}, "notes": ["The gradients are for atoms at rest. Vzz is the tensor's principal value of largest size. A coupling is the size of eQVzz/h, for the isotope's tabulated quadrupole moment Q (Stone, IAEA, INDC(NDS)-0833, 2021). A site's number counts its element's sites in the structure's order.", "The gradients are those of the magnetic state, whose order, uneven filling of the orbitals or slight distortion can give a site a gradient or an asymmetry that the structure's symmetry forbids. Where it makes a site's atoms differ, the largest is given. An NQR line leaves out the hyperfine field of that order, which would split it.", "The remaining notes are on the crystal's structure and ground state.", "r²SCAN puts the magnetic metals Cr, Fe and Co too low in energy beside many of their compounds, so one that has been made can seem unstable, most of all where that element is among its competing phases.", "r²SCAN can give a metal moments that are too large, or that the real one lacks, and can choose the wrong order."], "caution": "Some of these results are doubtful; see the notes after them.", "structure": {"cell": {"a": 4.32, "b": 6.108, "c": 12.962}, "sites": [["Nb", "4g", 0, 0.2487, 0], ["Nb", "8l", 0, 0.2506, 0.3328], ["Mn", "2b", 0, 0.5, 0.5], ["Mn", "4i", 0, 0, 0.1669], ["Mn", "4j", 0.5, 0, 0.3334], ["Fe", "2c", 0.5, 0.5, 0]], "relaxed_in": "r²SCAN", "starting_structure": "a calculated one from the Alexandria database"}, "values": {"sites": {"Nb1": {"Vzz_1e21_V_per_m2": 1.05, "asymmetry": 0.22, "Vzz_axis": "along a", "isotope": "93Nb", "quadrupole_coupling_size_MHz": 8.13, "highest_NQR_line_MHz": 1.35}, "Nb2": {"Vzz_1e21_V_per_m2": 0.56, "asymmetry": 0.83, "Vzz_axis": "towards a neighbouring Mn", "isotope": "93Nb", "quadrupole_coupling_size_MHz": 4.34, "highest_NQR_line_MHz": 0.681}, "Mn1": {"Vzz_1e21_V_per_m2": 1.1, "asymmetry": 0.13, "isotope": "55Mn", "quadrupole_coupling_size_MHz": 8.76, "highest_NQR_line_MHz": 2.62}, "Mn2": {"Vzz_1e21_V_per_m2": null}, "Mn3": {"Vzz_1e21_V_per_m2": null}, "Fe": {"Vzz_1e21_V_per_m2": 1.74, "asymmetry": 0.05}}}, "ground_state": {"method": "r²SCAN", "program": "dft", "energy_above_hull_meV_per_atom": 82, "magnetic_order": "antiferromagnetic"}, "notes_on_the_results": {"notes": ["In 10²¹ V/m², Vzz comes out as +0.04 (asymmetry 0.58) at Mn2 and +0.1 (asymmetry 0.09) at Mn3. That isn't given as a value, since it changes much with the k-points.", "At Nb1, a coarser mesh of k-points changes the gradient by 7%.", "At Nb2, a coarser mesh of k-points changes the gradient by 12%.", "By Löwdin's projections, Nb1's d orbitals hold 4.39 electrons, and dxy + dx²−y² − (dxz + dyz)/2 − dz² is 0.00, with z along the axis of Vzz; Nb2's d orbitals hold 4.37 electrons, and dxy + dx²−y² − (dxz + dyz)/2 − dz² is +0.01, with z along the axis of Vzz. These counts move charge from anions to cations, so they compare only between sites with like neighbours, and to about 0.03 electron. A positive imbalance makes Vzz more positive, but uneven p orbitals, which aren't counted, often outweigh it.", "At Mn1 and Fe, a coarser mesh of k-points may change the gradient by up to a quarter, or by 0.04 × 10²¹ V/m² where it is small.", "Where the asymmetry is near 1, Vzz's sign and axis say little."]}, "run_times": {"this_property": ["r²SCAN single point with electric field gradients, 2 runs (24 atoms, spin-polarised): 1.7 min (288 k-points) and 3.5 min (576 k-points) on 16 vCPUs (AMD EPYC).", "r²SCAN single point (24 atoms, 288 k-points, spin-polarised): 2.2 min on 16 vCPUs (AMD EPYC).", "Together these used 1.9 vCPU-hours."]}}